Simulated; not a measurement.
{"formula": "NaNdFeWO6", "space_group": "P2_1", "property": "relaxed structure and formation energy", "method": {"name": "r²SCAN+U (U = 2.5 eV on Fe and 3 eV on W)", "program": "our DFT code", "known_error": "On oxides and halides with a U in our tests, it missed measured formation enthalpies by 0.03 eV per atom and volumes by 1% on average. Its competing phases and elements may have used any of our builds. Put on one zero, their energies agreed within 0.13 meV per atom in nine of ten, but about one magnetic run in fifty ended in another state."}, "notes": ["A learned potential took the relaxation's first steps, and DFT finished it. No distortion of lower symmetry was looked for, except any that an order of spins or orbitals brings, so the crystal may be unstable against one.", "The values with spin–orbit coupling rest on a further run, with no atom moved and the spins started along c. All the others leave it out.", "The hull is built from a list of measured and predicted phases of these elements, in the same method. Most of those were relaxed by a learned potential and then loosely by DFT, which in a few left the potential's cell as it was.", "The energies of the metals with a U, and of O₂, F₂ and Cl₂, each have a shift that is fitted to measured formation enthalpies.", "A label such as O1 counts that element's sites, in the structure's order.", "The formation energy is relative to bcc Na, double hcp Nd, Fe's fitted energy, W's fitted energy and O₂'s fitted energy.", "Our list of phases has no other structure of this formula, so none was compared.", "Nd is calculated as trivalent, with its 4f electrons held in the core, so their moment and levels are left out. Its PAW file is pslibrary's, regenerated with an added f projector that was set by agreement with VASP.", "Holding 4f in the core leaves false steps in formation energy from one lanthanide to the next. In our tests against measurement, and relative to La₂O₃, the sesquioxides in plain r²SCAN are bound too weakly by 0.4 eV for each Pr, 0.25 for Nd and 0.1 for Sm, and too strongly by up to 0.1 for Tb to Er and 0.2 for Tm. Gd's and Lu's, with 4f in the valence, are 0.15 and 0.2 too weak on that scale. The steps are smaller in alloys. The energy above the hull mostly cancels these steps. A frozen 4f shell overstates the lanthanides' contraction. In our r²SCAN tests against measured cells, insulators' volumes were typically 2% too large with Pr or Nd and 1 to 2% too small with Dy to Tm, against 0.5% too large with Y, La or Lu.", "Its gap is called direct or indirect in the zone of the magnetic cell, which is twice as large as the crystal's primitive cell and folds its bands.", "The formation energy isn't corrected for spin–orbit coupling.", "In our tests on oxides, the gap in r²SCAN with a U missed measured ones by 0.5 eV on average, and was about as often too wide as too narrow.", "With spin–orbit coupling a gap in r²SCAN+U is usually too narrow, so it needn't be nearer the real one than the gap without.", "Its values with spin–orbit coupling are our DFT code's without it, plus the changes that VASP finds in r²SCAN+U, since our DFT code can't add it with our PAW files that hold 4f electrons in the core.", "r²SCAN+U can choose the wrong magnetic order, or give one to a crystal that really has none."], "caution": "Some of these results are doubtful; see the notes after them.", "values": {"formation_energy_eV_per_atom": -2.552, "energy_above_hull_meV_per_atom": 0, "band_gap_eV": 2.03, "gap_is_direct": false, "least_direct_gap_eV": 2.06, "density_g_per_cm3": 6.89, "volume_Å3_per_atom": 12.11, "magnetic_order_without_4f_moments": "antiferromagnetic", "kind_of_order_is_decided_in_this_method": true, "net_moment_without_4f_moments_μB_per_formula_unit": 0.0, "band_gap_with_spin_orbit_eV": 1.9, "dimensions_of_bonding": 3, "is_polar": true, "nearest_neighbours_Å": {"W–O": 1.82, "Fe–O": 2.04, "Na–O": 2.35, "Nd–O": 2.37}, "neighbours": {"Na": "8 O at 2.35 to 2.87 Å [2 more O at 3.19 to 3.21 Å]", "Nd": "8 O at 2.37 to 2.62 Å [2 more O at 3.21 to 3.28 Å]", "Fe": "6 O at 2.04 to 2.20 Å [FeO₆ octahedron, angles 84 to 95°]", "W": "6 O at 1.82 to 2.12 Å [WO₆ octahedron, uneven bonds, angles 81 to 98°]", "O1 and O2": "1 W at 1.86 to 1.88 Å, 1 Fe at 2.15 to 2.18 Å, 2 Na (1 at 2.37 to 2.40 and 1 at 2.81 to 2.83 Å) and 1 Nd at 2.60 to 2.62 Å", "O3": "1 Fe at 2.06 Å, 1 W at 2.12 Å and 2 Nd at 2.37 and 2.46 Å", "O4": "1 W at 1.82 Å, 1 Fe at 2.04 Å (W–O–Fe 150°) and 2 Na at 2.35 and 2.53 Å", "O5 and O6": "1 W at 1.95 to 1.98 Å, 1 Fe at 2.15 to 2.20 Å, 2 Nd at 2.38 to 2.53 Å and 1 Na at 2.86 to 2.87 Å"}, "shortest_distances_of_other_pairs_Å": {"Na–W": 3.19, "Nd–Fe": 3.23, "Na–Fe": 3.23, "Nd–W": 3.28, "Fe–W": 3.73, "Nd–Nd": 3.86, "Na–Na": 3.9, "Na–Nd": 3.92}, "lowest_mixture_of_other_formulas": [{"formula": "Nd2WO6", "space_group": "P2_12_12_1", "share_of_atoms": 0.45, "formation_energy_eV_per_atom": -3.223, "structure_is_from": "the Materials Project"}, {"formula": "Na2WO4", "space_group": "Fd-3m", "share_of_atoms": 0.35, "formation_energy_eV_per_atom": -2.284, "structure_is_from": "the Materials Project"}, {"formula": "Fe3O4", "space_group": "Imma", "share_of_atoms": 0.175, "formation_energy_eV_per_atom": -1.65, "structure_is_from": "the Materials Project"}, {"formula": "Fe", "share_of_atoms": 0.025}], "energy_above_that_mixture_meV_per_atom": -14}, "structure": {"cell": {"a": 5.519, "b": 5.634, "c": 7.791, "beta": 89.96}, "sites": [["Na", "2a", 0.2443, 0, 0.5005], ["Nd", "2a", 0.2613, 0.0851, 0.0003], ["Fe", "2a", 0.2495, 0.5385, 0.254], ["W", "2a", 0.2453, 0.5333, 0.7325], ["O", "2a", 0.0355, 0.215, 0.2804], ["O", "2a", 0.0741, 0.2455, 0.7169], ["O", "2a", 0.1616, 0.5104, 0.9974], ["O", "2a", 0.3342, 0.56, 0.5079], ["O", "2a", 0.4448, 0.8009, 0.8063], ["O", "2a", 0.4781, 0.8355, 0.1939]], "relaxed_in": "r²SCAN+U (U = 2.5 eV on Fe and 3 eV on W)", "before_relaxation": {"source": "a calculated one from the Materials Project", "space_group": "P2_1", "cell": {"a": 5.556, "b": 5.602, "c": 8.112, "beta": 90.31}, "sites": [["Na", "2a", 0.2448, 0, 0.498], ["Nd", "2a", 0.2597, 0.0696, 0.0013], ["Fe", "2a", 0.2514, 0.5252, 0.2587], ["W", "2a", 0.2432, 0.5196, 0.738], ["O", "2a", 0.0388, 0.2092, 0.2777], ["O", "2a", 0.0667, 0.227, 0.7172], ["O", "2a", 0.1608, 0.4948, 0.9882], ["O", "2a", 0.3313, 0.5459, 0.5174], ["O", "2a", 0.4506, 0.7916, 0.8095], ["O", "2a", 0.4762, 0.8152, 0.1924]]}}, "notes_on_the_results": {"notes": ["Through its 8 O, Na shares faces with 1 Fe and 1 W, edges with 2 Na, 2 Nd, 2 Fe and 2 W, and corners with 2 Na, 4 Nd, 1 Fe and 1 W. Through its 8 O, Nd shares faces with 1 Fe and 1 W, edges with 2 Na, 2 Nd, 2 Fe and 2 W, and corners with 4 Na, 2 Nd, 1 Fe and 1 W. Through its 6 O, Fe shares faces with 1 Na and 1 Nd, edges with 2 Na and 2 Nd, and corners with 1 Na, 1 Nd and 6 W. Through its 6 O, W shares faces with 1 Na and 1 Nd, edges with 2 Na and 2 Nd, and corners with 1 Na, 1 Nd and 6 Fe.", "The relaxed crystal is itself among the listed phases, one from the Materials Project, and the Materials Project or the COD lists a sample in its space group.", "The lowest calculated mixture of competing phases rests on the fitted energy of Fe, with which that metal's compounds are usually off by 0.1 eV for each of its atoms, and seldom by over 0.3. Alloys and other metal-rich compounds of Fe are left out in r²SCAN+U, and one of them might lower the mixture.", "Occupations of the d shells' natural orbitals, out of 1 for each spin, with U = 2.5 eV on Fe and 3 eV on W: Fe, majority 1.00 × 2, 0.99 × 3 and minority 0.97, 0.13, 0.08, 0.04 × 2; W, 0.40, 0.39, 0.35, 0.34 × 2 in both spins.", "The electrons with a U may settle in several states, and this is the lowest that a search found in this cell.", "In VASP's r²SCAN+U, the gap with spin–orbit coupling is 1.56 eV, against 1.68 eV without it. Its band edges weren't searched for again with spin–orbit coupling, so its gap with that may be too wide. VASP's runs for spin–orbit coupling didn't start from its filling of the orbitals, and with a U they may have ended in others."]}, "run_times": {"relaxation_and_ground_state": ["The learned potential PET-OMat, first guess at the structure, which DFT may not use (20 atoms): 9 s on 4 vCPUs (AMD EPYC).", "Our DFT code, r²SCAN+U single point, 6 runs (20 atoms): from 15 s (36 k-points, light settings) to 1.8 min (36 k-points, spin-polarised) on 4 vCPUs (AMD EPYC), summing to 4.3 min.", "Our DFT code, r²SCAN+U single point, 14 runs (spin-polarised): from 15 s (20 atoms, 36 k-points, light settings) to 94 s (40 atoms, 80 k-points) on 16 vCPUs (AMD EPYC), summing to 6.7 min.", "Our DFT code, r²SCAN+U search for the lowest filling of the orbitals, 2 runs (spin-polarised, light settings): 1.9 min (40 atoms, 9 k-points) and 3.3 min (20 atoms, 12 k-points) on 4 vCPUs (AMD EPYC).", "Our DFT code, r²SCAN+U relaxation (20 atoms, 36 k-points, spin-polarised, 7 steps): 30 s on 16 vCPUs (AMD EPYC).", "Our DFT code, r²SCAN+U single point with band energies, 2 runs (40 atoms, 80 k-points, spin-polarised): 2.5 min (bands at 50 k-points) and 3.8 min (bands at 61 k-points) on 16 vCPUs."]}}